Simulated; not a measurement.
{"formula": "ZnTe0.889S0.111", "space_group": "F-43m", "property": "random alloy", "of": {"alloy": "ZnTe1-xSx", "x": 0.111}, "method": {"name": "r²SCAN+rVV10 on a special quasirandom cell of 90 atoms, at 0 K and without the entropy of mixing; the gap is HSE06's without spin–orbit coupling, self-consistent on one k-point, plus what a dense mesh adds in the end members, and with degenerate band edges averaged", "program": "The DFT code, and icet 4.0 for the arrangement", "known_error": "In our tests on 14 alloys of tetrahedral semiconductors, the gap (with spin–orbit coupling, where that was calculated) was on average 0.2 eV narrower than the measured one (mostly at low temperature); and outside the nitrides the bowing was on average 0.1 eV off, and usually too small."}, "notes": ["The distances are means over each shared site's 4 nearest atoms.", "The formation energy is relative to hcp Zn, trigonal Te and orthorhombic S₈.", "Our list of phases has no other structure of this formula, so none was compared."], "structure": {"cell": {"a": 6}, "sites": [["Zn", "4a", 0, 0, 0], [{"Te": 0.889, "S": 0.111}, "4c", 0.25, 0.25, 0.25]], "relaxed_in": "r²SCAN+rVV10", "starting_structure": "one between the relaxed ZnTe and ZnS, both begun in the structure of ZnTe, which is a measured one from the Crystallography Open Database"}, "values": {"band_gap_eV": 2.19, "band_gap_with_spin_orbit_eV": 1.95, "gap_type": "direct", "valence_top_at": "Γ", "conduction_bottom_at": "Γ", "bowing_at_this_x_eV": 2.55, "end_members_gaps_in_this_structure_eV": {"ZnTe": 2.32, "ZnS": 3.43}, "mixing_energy_meV_per_atom": 18.2, "interaction_parameter_eV_per_shared_site": 0.368, "formation_energy_eV_per_atom": -0.565, "density_g_per_cm3": 5.61, "volume_Å3_per_atom": 27.0, "volume_above_vegards_law_percent": -0.2, "mean_nearest_neighbour_distances_Å": {"Zn–Te": 2.63, "Zn–S": 2.39}}, "ground_state": {"method": "r²SCAN+rVV10", "program": "dft", "energy_above_hull_meV_per_atom": 18}, "notes_on_the_results": {"notes": ["The gap with spin–orbit coupling is HSE06's, less the 0.24 eV that the coupling takes from r²SCAN+rVV10's gap in this cell.", "The structure is the supercell's average, in ZnTe's symmetry, and the atoms lie up to 0.31 Å from its sites. A learned potential took the relaxation's first steps, and DFT finished it."]}, "run_times": {"this_property": ["r²SCAN+rVV10 single point, 7 runs (2 atoms): from 2 s (5×5×5 k-mesh) to 12 s (360 k-points) on 4 vCPUs, summing to 42 s.", "r²SCAN+rVV10 relaxation, 2 runs (2 atoms, 6×6×6 k-mesh, 4 steps): 6 to 7 s each on 4 vCPUs (Intel Xeon).", "r²SCAN+rVV10 relaxation (90 atoms, 2×2×2 k-mesh, 4 steps): 16 min on 16 vCPUs (Intel Xeon).", "r²SCAN+rVV10 single point with band energies, 6 runs (2 atoms): from 2 s (6×6×6 k-mesh, bands at 2 k-points) to 7 s (6×6×6 k-mesh, bands at 45 k-points) on 4 vCPUs, summing to 25 s.", "r²SCAN+rVV10 single point with band energies (90 atoms, 1 k-point, bands at 5 k-points): 8.3 min on 16 vCPUs (AMD EPYC).", "r²SCAN+rVV10+SOC single point with band energies, 4 runs (2 atoms): from 5 s (5×5×5 k-mesh, bands at 8 k-points) to 10 s (5×5×5 k-mesh, with a search for the band edges) on 4 vCPUs, summing to 30 s.", "r²SCAN+rVV10+SOC single point with band energies (90 atoms, 1 k-point, bands at 1 k-point): 19 min on 32 vCPUs (AMD EPYC).", "The learned potential PET-MAD, first guess at the structure, which DFT may not use (2 atoms): 8 s on 4 vCPUs (AMD EPYC).", "The learned potential PET-MAD, relaxations of the shaken end members, with the choice of their supercell (90 atoms): 42 s on 4 vCPUs (Intel Xeon).", "HSE06 single point with band energies, 4 runs (2 atoms, bands at 5 k-points): from 6 s (6×6×6 k-mesh) to 12 s (45 k-points) on 16 vCPUs, summing to 37 s.", "icet and the learned potential PET-MAD, search for a special quasirandom structure, and its relaxation to start DFT from (90 atoms): 31 s on 4 vCPUs (Intel Xeon).", "HSE06 single point with unfolded bands (90 atoms, 1 k-point, bands at 2 k-points): 23 min on 32 vCPUs (AMD EPYC).", "Together these used 29 vCPU-hours.", "Of these, the runs added for a random alloy's supercell used 29 vCPU-hours.", "Its runs, timed or not, include those on its pure end members."]}}